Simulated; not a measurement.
{"formula": "TlAgGeBr4", "space_group": "P2_1/m", "property": "relaxed structure and formation energy", "method": {"name": "r²SCAN+rVV10", "program": "our DFT code"}, "notes": ["The values with spin–orbit coupling rest on a further run, with no atom moved. All the others leave it out. In our tests on six compounds, our DFT code and VASP differed by 0.01 eV per atom on average in the coupling's effect on the formation energy.", "The hull is built from a list of measured and predicted phases of these elements, in the same method. Most of those were relaxed by a learned potential and then loosely by DFT, which in a few left the potential's cell as it was.", "In our tests the cohesive energies of 22 transition metals missed by 0.4 eV per atom on average, and a compound carries its elements' errors in proportion.", "Without spin–orbit coupling, which lowers free atoms of Tl, Pb, Bi and Po, the cohesive energy is too high.", "A label such as Br1 counts that element's sites, in the structure's order.", "Our list of phases has no other structure of this formula, so none was compared.", "r²SCAN+rVV10 puts Cu's and Ag's filled d levels too high, so such a compound's gap is typically 1 to 2 eV too narrow, and can close."], "structure": {"cell": {"a": 6.487, "b": 7.122, "c": 9.043, "beta": 92.59}, "sites": [["Tl", "2e", 0.2837, 0.25, 0.455], ["Ag", "2e", 0.0526, 0.25, 0.8156], ["Ge", "2e", 0.6985, 0.25, 0.0384], ["Br", "2e", 0.0873, 0.25, 0.1121], ["Br", "2e", 0.8244, 0.25, 0.5777], ["Br", "4f", 0.3956, 0.4997, 0.7835]], "relaxed_in": "r²SCAN+rVV10", "before_relaxation": {"source": "a calculated one from the Alexandria database", "space_group": "P2_1/m", "cell": {"a": 7.052, "b": 7.405, "c": 9.19, "beta": 92.34}, "sites": [["Tl", "2e", 0.2371, 0.25, 0.4431], ["Ag", "2e", 0.1039, 0.25, 0.8181], ["Ge", "2e", 0.6859, 0.25, 0.0418], ["Br", "2e", 0.0474, 0.25, 0.1066], ["Br", "2e", 0.8559, 0.25, 0.6005], ["Br", "4f", 0.4051, 0.5028, 0.7837]]}}, "values": {"formation_energy_eV_per_atom": -0.613, "energy_above_hull_meV_per_atom": 47, "cohesive_energy_eV_per_atom": 2.83, "band_gap_eV": 2.64, "gap_is_direct": false, "least_direct_gap_eV": 2.75, "density_g_per_cm3": 5.61, "volume_Å3_per_atom": 29.81, "magnetic_order": "none", "formation_energy_with_spin_orbit_eV_per_atom": -0.584, "band_gap_with_spin_orbit_eV": 2.54, "least_direct_gap_with_spin_orbit_eV": 2.65, "dimensions_of_bonding": 3, "is_polar": false, "nearest_neighbours_Å": {"Ge–Br": 2.5, "Ag–Br": 2.56, "Tl–Br": 3.23}, "neighbours": {"Tl": "9 Br at 3.23 to 3.64 Å and 1 Ag at 3.65 Å", "Ag": "4 Br (1 at 2.56, 1 at 2.68 and 2 at 2.87 Å) and 1 Ge at 3.12 Å [AgBr₄, with angles of 76, 94, 110 and 149°]", "Ge": "3 Br (2 at 2.50 and 1 at 2.58 Å) and 1 Ag at 3.12 Å [GeBr₃, with angles of 91 and 96°]", "Br1": "1 Ge at 2.58 Å, 1 Ag at 2.68 Å (Ge–Br–Ag 73°) and 1 Tl at 3.30 Å", "Br2": "1 Ag at 2.56 Å and 4 Tl (1 at 3.23, 1 at 3.63 and 2 at 3.64 Å)", "Br3": "1 Ge at 2.50 Å, 1 Ag at 2.87 Å (Ge–Br–Ag 99°) and 2 Tl at 3.51 and 3.54 Å"}, "lowest_mixture_of_other_formulas": [{"formula": "TlGeBr3", "space_group": "P2_12_12_1", "share_of_atoms": 0.714, "formation_energy_eV_per_atom": -0.75, "structure_is_by_analogy": true}, {"formula": "AgBr", "space_group": "Fm-3m", "share_of_atoms": 0.286, "formation_energy_eV_per_atom": -0.436, "structure_is_from": "the Materials Project"}], "energy_above_that_mixture_meV_per_atom": 47}, "notes_on_the_results": {"notes": ["DFT reaches this structure both by itself and after a learned potential has taken the relaxation's first steps. No distortion of lower symmetry was looked for, except any that an order of spins or orbitals brings, so the crystal may be unstable against one.", "Through its 9 Br, Tl shares faces with 2 Tl and 1 Ag, edges with 2 Tl and 1 Ge, and corners with 4 Tl, 6 Ag and 3 Ge. Through its 4 Br, Ag shares a face with 1 Tl, and corners with 6 Tl and 3 Ge. Through its 3 Br, Ge shares an edge with 1 Tl, and corners with 3 Tl and 3 Ag.", "The crystal's strongest bonds, judged by their lengths, formed layers before its relaxation, and now form a three-dimensional network. A bond that joins them, Tl–Br, has shortened from 3.81 to 3.54 Å.", "The formation energy is relative to hcp Tl, fcc Ag, diamond Ge and solid Br₂.", "No moments survive from a start with parallel spins.", "The band gap is indirect, from a point near k = (0.02, 0, −0.25) to a point near k = (0.23, 0, 0.12). At their nearest, the two edges' k-points lie 0.26 Å⁻¹ apart. The least direct gap lies at a point near k = (0.08, 0, 0.17). Here k is in the reciprocal axes of the conventional cell."], "on_the_method": {"known_error": "On compounds with a large volume per atom in our tests, it missed measured formation enthalpies by 0.06 eV per atom and volumes by 1.7% on average. Its competing phases and elements may have used any of our builds. Put on one zero, their energies agreed within 0.13 meV per atom in nine of ten, but about one magnetic run in fifty ended in another state."}}, "run_times": {"relaxation_and_ground_state": ["The learned potential PET-MAD, first guess at the structure, which DFT may not use (14 atoms): 16 s on 4 vCPUs (Intel Xeon).", "Our DFT code, r²SCAN+rVV10 single point, 3 runs (14 atoms): from 15 s (18 k-points) to 22 s (24 k-points, spin-polarised) on 4 vCPUs (Intel Xeon), summing to 54 s.", "Our DFT code, r²SCAN+rVV10 relaxation, 4 runs (14 atoms): from 8 s (18 k-points, 2 steps) to 12 s (24 k-points, 10 steps) on 16 vCPUs (Intel Xeon), summing to 42 s.", "Our DFT code, r²SCAN+rVV10 single point with band energies, 3 runs (14 atoms, 24 k-points): from 6 s (bands at 32 k-points) to 13 s (bands at 80 k-points) on 16 vCPUs (Intel Xeon), summing to 28 s.", "Our DFT code, r²SCAN+rVV10 single point with band energies (14 atoms, 24 k-points, bands at 11 k-points): 15 s on 4 vCPUs (Intel Xeon).", "Our DFT code, r²SCAN+rVV10+SOC single point with band energies (14 atoms, 18 k-points, bands at 16 k-points): 8 s on 16 vCPUs (AMD EPYC).", "Together these used 26 vCPU-minutes."]}}